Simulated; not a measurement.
{"formula": "RbTl2PbBr5", "space_group": "Immm", "property": "Bader charges", "method": {"name": "r²SCAN+rVV10, with Bader's analysis of the density", "program": "our DFT code", "known_error": "In our tests on over 100 crystals, our DFT code's and VASP's mean charges of an element differed by 0.01 e in the median, and by about 0.3 e at most, in perchlorates, where our DFT code's match a calculation with all the electrons."}, "notes": ["Sites are numbered by element in the order of the structure's list, and are given only where an element's atoms differ by 0.05 e or more.", "A Bader charge is not an oxidation state: in a salt it's usually smaller, and in an alloy it also counts how the atoms share the space.", "Our own script averages the atoms' charges, and gives any maximum of the density on a bond between two like atoms of a non-metal or metalloid to those atoms.", "The values leave out spin–orbit coupling.", "The remaining notes are on the crystal's structure and ground state.", "Without spin–orbit coupling, the gap in r²SCAN+rVV10 of a halide of Tl or Pb is typically about 10% too narrow.", "With spin–orbit coupling a gap in r²SCAN+rVV10 is usually too narrow, so it needn't be nearer the real one than the gap without."], "structure": {"cell": {"a": 5.682, "b": 7.863, "c": 16.048}, "sites": [["Rb", "2a", 0, 0, 0], ["Tl", "4j", 0.5, 0, 0.2929], ["Pb", "2c", 0.5, 0.5, 0], ["Br", "2d", 0.5, 0, 0.5], ["Br", "8l", 0, 0.2567, 0.3631]], "relaxed_in": "r²SCAN+rVV10", "starting_structure": "a calculated one from the Alexandria database"}, "values": {"mean_charges_e": {"Rb": 0.91, "Tl": 0.7, "Pb": 1.16, "Br": -0.69}, "charges_of_unlike_sites_e": {"Br1": -0.65, "Br2": -0.7}, "mean_basin_volumes_Å3": {"Rb": 34.7, "Tl": 34.4, "Pb": 23.3, "Br": 42.2}}, "ground_state": {"method": "r²SCAN+rVV10", "program": "our DFT code", "energy_above_hull_meV_per_atom": 103, "magnetic_order": "none"}, "notes_on_the_results": {"notes": ["The basins leave out 6% of the cell, where the density is under 0.001 electrons per bohr³."]}, "run_times": {"this_property": ["Our DFT code, r²SCAN+rVV10 single point with Bader charges (9 atoms, 120 k-points): 13 s on 4 vCPUs (AMD EPYC)."]}}